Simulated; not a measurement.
{"formula": "CsCrPuCl6", "space_group": "C2", "property": "refractive index and optical absorption", "method": {"name": "r²SCAN+U+rVV10 by independent particles, moved to HSE06's gap, without excitons, local fields, phonons or spin–orbit coupling", "program": "dft", "known_error": "We have no test on magnets, and in our tests on 54 other crystals with direct gaps over 1.2 eV, it missed the refractive index measured below the gap by 3% on average."}, "notes": ["Spin–orbit coupling, which is left out, splits a partly filled f shell, and may change the gap and this spectrum markedly.", "The onsets share the error of HSE06's gap. We have no test on such magnets, and in our tests on four magnetic dioxides of actinides HSE06 missed the measured gap by 0.3 eV on average.", "The remaining notes are on the crystal's structure and ground state.", "A partly filled 5f shell has several states in r²SCAN, and a calculation can end in one that is up to 0.1 eV per atom above the lowest, with another gap and another ranking of the magnetic orders.", "r²SCAN puts the filled 5f levels of plutonium too high and the empty ones too low, so the real gap may be much wider than r²SCAN's, as it was by 1.5 to 2 eV in our tests of three dioxides.", "r²SCAN+U+rVV10 can choose the wrong magnetic order, or give one to a crystal that really has none.", "With a U, an order of the d orbitals can distort a crystal far more than it really does."], "caution": "The crystal's structure or ground state is in some doubt; see the notes after the results.", "structure": {"cell": {"a": 7.009, "b": 11.423, "c": 7.658, "beta": 93.68}, "sites": [["Cs", "2a", 0, 0, 0], ["Cr", "2b", 0, 0.6867, 0.5], ["Pu", "2b", 0, 0.3409, 0.5], ["Cl", "4c", 0.137, 0.5355, 0.6851], ["Cl", "4c", 0.1728, 0.8325, 0.6757], ["Cl", "4c", 0.1975, 0.2021, 0.7269]], "relaxed_in": "r²SCAN+U+rVV10 (U = 1 eV on Cr)", "starting_structure": "a calculated one from the Alexandria database"}, "values": {"refractive_index_at_long_wavelengths": 1.65, "electronic_permittivity": 2.71, "refractive_index_at_589_nm": 1.67, "refractive_index_at_589_nm_by_polarisation": {"at 18° from c": 1.64, "along b": 1.68, "at 21° from a": 1.69}, "birefringence_at_long_wavelengths": 0.042, "birefringence_at_589_nm": 0.052, "abbe_number": 31, "onset_of_direct_absorption_at_1_per_μm_eV": 3.09, "onset_above_band_gap_eV": 0.09, "onset_of_direct_absorption_at_10_per_μm_eV": 4.31, "direct_absorption_at_589_nm_per_μm": 0, "efficiency_of_an_ideal_solar_cell_0.5_μm_thick_by_direct_absorption_percent": 2.4}, "ground_state": {"method": "r²SCAN+U+rVV10", "program": "dft", "energy_above_hull_meV_per_atom": 74, "magnetic_order": "antiferromagnetic"}, "notes_on_the_results": {"notes": ["Every transition is moved up by 1.96 eV, which makes the least direct gap 3.00 eV, as in HSE06. That is also its band gap.", "The transition across r²SCAN+U+rVV10's least direct gap is forbidden or nearly so: its Kane energy 2|p|²/m is under 0.01 eV. No transition at that point up to 3.0 eV higher has a mean Kane energy of 1 eV.", "Some polarisation reaches 1 per μm at 3.00 eV, and each has done so by 4.79 eV. But they don't all reach it at once until 5.48 eV.", "Up to 10 eV, the mean ε₂, smoothed by 0.1 eV, has peaks of 0.31 at 4.3 eV, 0.94 at 5.9 eV, 1.0 at 6.5 eV and 2.7 at 8.7 eV.", "Sunlight (AM1.5G) offers 1.9 mA/cm² above the band gap of 3.00 eV, of which a film 500 nm thick on a mirror, with no reflection at its front, absorbs 1.0. With only the radiative loss of a perfect absorber with that gap, a film's efficiency would be 2.4%. That is as uncertain as the absorption near the edge.", "The shift exceeds the gap that it corrects, so the strength of the absorption near the edge is uncertain. Where that absorption is strong, the index is uncertain too, even at long wavelengths. In a magnet one shift for all transitions is crude, and those within an ion's own shell, which colour many such crystals, are missing. With Pu, spin–orbit coupling could lower the edge by anything from almost nothing to about 1.2 eV, and no value from this spectrum is corrected for that. If p, d or f levels of Pu form a band edge, spin–orbit coupling mixes them, which can brighten a weak or forbidden transition, though not one that parity forbids, and can shrink the spread between polarisations. r²SCAN+U+rVV10 misplaces the f levels of Pu, so the transitions from or to them are unreliable.", "The remaining notes are on the crystal's structure and ground state.", "The crystal's relaxation began in space group P312 with 9 atoms in the primitive cell, and didn't keep that symmetry.", "The ground state's moments on plutonium are the spins alone, without the orbital moments that spin–orbit coupling brings. The real moments on plutonium, and their order, may be quite different, or they may vanish."]}, "run_times": {"this_property": ["HSE06 single point with band energies, 2 runs (18 atoms, 12 k-points, bands at 6 k-points, spin-polarised): 8.5 to 24 min each on 32 vCPUs (Intel Xeon).", "PBEsol+U single point, 2 runs (18 atoms, 4 k-points, spin-polarised): 17 to 27 s each on 4 vCPUs (Intel Xeon).", "PBEsol+U search for the lowest filling of the orbitals (18 atoms, 4 k-points, spin-polarised, light settings): 3.4 min on 4 vCPUs (Intel Xeon).", "r²SCAN+U+rVV10 single point with independent-particle optics, 2 runs (18 atoms, 64 k-points, spin-polarised): 62 s (1 k-point for the optics, 64 empty bands) and 72 min (139 empty bands, k·p interpolation between the k-points) on 16 vCPUs.", "Together these used 37 vCPU-hours."]}}